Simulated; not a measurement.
{"formula": "MgV2O4", "space_group": "P1", "property": "refractive index and optical absorption", "method": {"name": "r²SCAN+U by independent particles, moved to HSE06's gap, without excitons, local fields, phonons or spin–orbit coupling", "program": "dft", "known_error": "We have no test on magnets, and in our tests on 54 other crystals with direct gaps over 1.2 eV, it missed the refractive index measured below the gap by 3% on average."}, "notes": ["HSE06 can hold up moments and open a false gap in a compound that is really a metal, as many with one d electron or a mixed valence are.", "The onsets share the error of HSE06's gap. In our tests on seven magnetic oxides of Ti or V, HSE06's gap was 0.9 to 2.2 eV wider than the measured one.", "Coordinates of k are in the reciprocal axes of the conventional cell.", "The remaining notes are on the crystal's structure and ground state.", "In our tests on oxides, the gap in r²SCAN with a U missed measured ones by 0.5 eV on average, and was about as often too wide as too narrow.", "r²SCAN+U can choose the wrong magnetic order, or give one to a crystal that really has none.", "With a U, an order of the d orbitals can distort a crystal far more than it really does."], "caution": "Some of these results are doubtful; see the notes after them.", "structure": {"cell": {"a": 5.936, "b": 5.938, "c": 14.663, "alpha": 89.62, "beta": 89.63, "gamma": 60.23}, "sites": [["Mg", "1a", 0, 0, 0], ["Mg", "1a", 0.0009, 0.9966, 0.6225], ["Mg", "1a", 0.3263, 0.3366, 0.3339], ["Mg", "1a", 0.3336, 0.3321, 0.7061], ["Mg", "1a", 0.6656, 0.6669, 0.0425], ["Mg", "1a", 0.9971, 0.0018, 0.3767], ["V", "1a", 0.0016, 0.4945, 0.4982], ["V", "1a", 0.1608, 0.1657, 0.1652], ["V", "1a", 0.1618, 0.674, 0.1643], ["V", "1a", 0.3332, 0.3332, 0.9561], ["V", "1a", 0.3358, 0.8324, 0.8313], ["V", "1a", 0.4983, 0.0007, 0.4984], ["V", "1a", 0.4982, 0.4945, 0.4976], ["V", "1a", 0.6632, 0.67, 0.2885], ["V", "1a", 0.669, 0.1668, 0.1649], ["V", "1a", 0.6689, 0.6633, 0.6643], ["V", "1a", 0.8309, 0.832, 0.8311], ["V", "1a", 0.8327, 0.334, 0.8311], ["O", "1a", 0.0133, 0.4995, 0.2447], ["O", "1a", 0.1546, 0.6839, 0.9096], ["O", "1a", 0.1663, 0.1513, 0.9108], ["O", "1a", 0.1697, 0.1847, 0.4213], ["O", "1a", 0.1769, 0.6449, 0.424], ["O", "1a", 0.3082, 0.8395, 0.0869], ["O", "1a", 0.3297, 0.331, 0.0865], ["O", "1a", 0.3377, 0.3183, 0.574], ["O", "1a", 0.3648, 0.8124, 0.5792], ["O", "1a", 0.4847, 0.0226, 0.2427], ["O", "1a", 0.4873, 0.4929, 0.2429], ["O", "1a", 0.5038, 0.5208, 0.7517], ["O", "1a", 0.515, 0.9752, 0.7546], ["O", "1a", 0.6377, 0.1805, 0.4215], ["O", "1a", 0.6605, 0.6755, 0.4189], ["O", "1a", 0.6738, 0.6602, 0.906], ["O", "1a", 0.6847, 0.1625, 0.9118], ["O", "1a", 0.8172, 0.3547, 0.5765], ["O", "1a", 0.8278, 0.8074, 0.5808], ["O", "1a", 0.8424, 0.8468, 0.0892], ["O", "1a", 0.846, 0.3083, 0.0886], ["O", "1a", 0.9719, 0.5054, 0.7505], ["O", "1a", 0.994, 0.0031, 0.7587], ["O", "1a", 0.9982, 0.006, 0.2416]], "relaxed_in": "r²SCAN+U (U = 1 eV on V)", "starting_structure": "a calculated one from the Materials Project"}, "values": {"refractive_index_at_long_wavelengths": 2.07, "electronic_permittivity": 4.29, "refractive_index_at_589_nm": 2.17, "refractive_index_at_589_nm_by_polarisation": {"at 17° from c": 2.13, "at 59° from a": 2.16, "at 33° from b": 2.23}, "birefringence_at_long_wavelengths": 0.069, "birefringence_at_589_nm": 0.098, "abbe_number": null, "onset_of_direct_absorption_at_1_per_μm_eV": 2.75, "onset_above_band_gap_eV": 0.5, "onset_of_direct_absorption_at_10_per_μm_eV": 3.05, "direct_absorption_at_589_nm_per_μm": 0, "efficiency_of_an_ideal_solar_cell_0.5_μm_thick_by_direct_absorption_percent": 7.3}, "ground_state": {"method": "r²SCAN+U", "program": "dft", "energy_above_hull_meV_per_atom": 27, "magnetic_order": "ferrimagnetic"}, "notes_on_the_results": {"notes": ["Every transition is moved up by 1.51 eV, which makes the least direct gap 2.56 eV, as in HSE06. The band gap in HSE06 is 2.25 eV, and without a phonon or the flip of a spin nothing is absorbed between the two.", "The transition across r²SCAN+U's least direct gap, at the zone-boundary point k = (0.5, 0.5, 0.5), is forbidden or nearly so: its Kane energy 2|p|²/m is under 0.01 eV. No transition at that point up to 3.0 eV higher has a mean Kane energy of 1 eV.", "Some polarisation reaches 1 per μm at 2.67 eV, and at 2.79 eV all of them do, a spread of 0.12 eV. The first polarisation lies at 21° from c and the last at 27° from a, 82° apart.", "Up to 10 eV, the mean ε₂, smoothed by 0.1 eV, has peaks of 1.8 at 3.4 eV, 1.7 at 4.4 eV, 2.3 at 6.0 eV and 7.0 at 9.4 eV.", "The mean index rises by 0.1269 from 656 to 486 nm, for an Abbe number of 9.2, which doesn't count, since the crystal absorbs at or near those wavelengths.", "Sunlight (AM1.5G) offers 9.8 mA/cm² above the band gap of 2.25 eV, of which a film 500 nm thick on a mirror, with no reflection at its front, absorbs 4.1 by direct transitions. With only the radiative loss of a perfect absorber with that gap, a film's efficiency would be 7.3%. That is as uncertain as the absorption near the edge.", "The shift exceeds the gap that it corrects, so the strength of the absorption near the edge is uncertain. Where that absorption is strong, the index is uncertain too, even at long wavelengths. In a magnet one shift for all transitions is crude, and those within an ion's own shell, which colour many such crystals, are missing.", "The remaining notes are on the crystal's structure and ground state.", "The crystal's relaxation began in space group P3m1 with 42 atoms in the primitive cell, and didn't keep that symmetry.", "The crystal lies 27 meV per atom above another structure of this formula, one from the Materials Project in space group I4_1/a."]}, "run_times": {"this_property": ["HSE06 single point with band energies (42 atoms, 24 k-points, bands at 4 k-points, spin-polarised): 3.3 min on 32 vCPUs (AMD EPYC).", "r²SCAN+U single point with independent-particle optics (42 atoms, 128 k-points, 350 bands, k·p interpolation between the k-points, spin-polarised): 12 min on 16 vCPUs (AMD EPYC).", "r²SCAN+U single point with independent-particle optics (42 atoms, 128 k-points, 1 k-point for the optics, 111 empty bands, spin-polarised): 21 min on 16 vCPUs (AMD EPYC).", "Together these used 11 vCPU-hours."]}}